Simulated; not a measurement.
{"formula": "Nb2O2F3", "space_group": "C2/c", "property": "band gap and magnetic moments under pressure", "method": {"name": "r²SCAN, from cells of slightly less and more volume with the shape and atoms relaxed, at 0 K", "program": "dft", "known_error": "In our tests of r²SCAN on nine mostly stiff crystals without moments, the gap's dE/d ln V was on average 1.0 eV from the measured one and its dE/dP 7 meV per GPa, though a soft crystal's error per GPa can be many times that, and those tests say nothing of a magnet's slopes."}, "notes": ["The remaining notes are on the crystal's structure and ground state.", "r²SCAN can choose the wrong magnetic order, or give one to a crystal that really has none."], "caution": "Some of these results are doubtful; see the notes after them.", "structure": {"cell": {"a": 12.983, "b": 5.188, "c": 5.721, "beta": 110.3}, "sites": [["Nb", "8f", 0.1599, 0.2453, 0.3134], ["O", "8f", 0.2008, 0.0409, 0.6402], ["F", "4e", 0, 0.1087, 0.25], ["F", "8f", 0.103, 0.4501, 0.9707]], "relaxed_in": "r²SCAN", "starting_structure": "a measured one from the Crystallography Open Database"}, "values": {"gap_slope_with_pressure_meV_per_GPa": 1.0, "gap_slope_with_log_volume_eV": -0.1, "least_direct_gap_slope_with_log_volume_eV": -0.14, "log_moment_slope_with_log_volume": 0.01, "hydrostatic_bulk_modulus_GPa": 103}, "ground_state": {"method": "r²SCAN", "program": "dft", "energy_above_hull_meV_per_atom": 0, "band_gap_eV": 0.31, "magnetic_order": "antiferromagnetic", "kind_of_order_is_decided_in_this_method": false}, "notes_on_the_results": {"notes": ["With 1% less and more volume (steps of 0.01 in ln V), and the shape and atoms relaxed, in the same magnetic order, the pressure changes by +1.05 and −1.00 GPa, which is a bulk modulus of 103 GPa. Each 1% of volume changes a by 0.23%, b by 0.36% and c by 0.24%, and the angles too.", "The r²SCAN gap changes by +1 meV when squeezed and by −1 meV when stretched, so dE/d ln V is −0.10 eV and dE/dP is 1.0 meV per GPa.", "The least direct gap changes by +1 meV when squeezed and by −1 meV when stretched, so its dE/d ln V is −0.14 eV and its dE/dP is 1.3 meV per GPa.", "The integral of the spin density's size, which is 0.15 μB per atom, changes by 0.00% when squeezed and by +0.01% when stretched, so d ln m/d ln V is 0.01.", "A slope of under 1 eV in the volume is within the method's error, so even its sign is unsure.", "The remaining notes are on the crystal's structure and ground state.", "The magnetic order is undecided, since the lowest states are too close to rank with confidence.", "The gap depends on the order: in r²SCAN and on the same k-points, another state, with a net moment of 1.0 μB per formula unit, has a gap that is 0.07 eV narrower.", "In r²SCAN, a gap as narrow as this crystal's is often half the real one, or less."]}, "run_times": {"this_property": ["r²SCAN relaxation in a fixed cell, 7 runs (28 atoms, 120 k-points, spin-polarised): from 24 s (2 steps) to 56 s (6 steps) on 16 vCPUs (AMD EPYC), summing to 4.9 min.", "r²SCAN single point with band energies, 3 runs (28 atoms, 120 k-points, spin-polarised): from 19 s (bands at 42 k-points) to 31 s (bands at 57 k-points) on 16 vCPUs (AMD EPYC), summing to 75 s.", "Together these used 98 vCPU-minutes."]}}